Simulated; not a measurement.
{"formula": "SrPd2ZnGa", "space_group": "I-4m2", "property": "orbital make-up of the electronic states", "method": {"name": "r²SCAN, with Löwdin's projections of the states", "program": "our DFT code", "known_error": "In our tests on 61 crystals, our DFT code and VASP agreed within 0.05 eV on a centre and 1 point on a share nine times in ten, but another choice of orbitals often changes a share by 10 to 60% of itself, and typically moves a centre by 0.1 eV, or by 0.3 for an early metal's d and 0.7 for a metal's p."}, "notes": ["Our DFT code projects the states on free atoms' orbitals, made orthogonal by Löwdin's method, and our own script averages over energy, so counts and shares are approximate.", "A shell's centre is the mean energy of the middle 80% of its filled states, over all its element's atoms, and its marks are the means around their 10% and 90% points. Its count includes its share of the bonds, so a formally empty shell has one too.", "In our tests against measurement (in arXiv:1505.05245 and arXiv:2007.11150), r²SCAN put the d states of Zn and Cd 1.6 to 3.2 eV too high.", "Energies are from the Fermi level, and states are counted down to −12 eV, or −17 for Zn 3d, Ga 4s and Ga 4p. A shell may have gaps between its marks, so its centre is a mean and needn't be a level. Weight in a distant band can pull a mark far out, and the centre too.", "Densities of states are of both spins, and are converged to about 5%, except beside narrow peaks and in dips. Those at the Fermi level are averaged over about 0.1 eV, so beside a steep edge they take in its tail.", "The rest of the states lies in shells that aren't named, such as most elements' outer s, or in no orbital, as between the atoms. Most metals' empty p shells aren't projected on, so their neighbours' counts and shares take in part of that weight.", "The empty d shell of Sr is projected on for the shares, and not for the counts.", "The d shell of Sr is wide enough to take in part of the neighbours' states, so its weight at the Fermi level can be too high."], "caution": "The crystal's structure or ground state is in some doubt; see the notes after the results.", "structure": {"cell": {"a": 4.325, "c": 10.741}, "sites": [["Sr", "2a", 0, 0, 0], ["Pd", "4e", 0, 0, 0.3731], ["Zn", "2c", 0, 0.5, 0.25], ["Ga", "2d", 0, 0.5, 0.75]], "relaxed_in": "r²SCAN", "starting_structure": "a calculated one from the Alexandria database"}, "values": {"filled_shells": {"Pd 4d": {"electrons_per_atom": 9.5, "centre_eV": -3.22, "lower_mark_eV": -4.4, "upper_mark_eV": -2.0}, "Zn 3d": {"electrons_per_atom": 10.0, "centre_eV": -7.42, "lower_mark_eV": -7.6, "upper_mark_eV": -7.1}, "Ga 4s": {"electrons_per_atom": 1.5, "centre_eV": -6.33, "lower_mark_eV": -8.3, "upper_mark_eV": -1.2}, "Ga 4p": {"electrons_per_atom": 2.5, "centre_eV": -2.93, "lower_mark_eV": -5.8, "upper_mark_eV": -0.3}}, "states_at_the_fermi_level_per_eV_per_atom": 0.39, "mean_states_per_eV_per_atom_in_ranges_from_the_fermi_level": {"−1.5 to 0 eV": 0.37, "−0.3 to 0 eV": 0.38, "0 to 0.3 eV": 0.42, "0 to 1.5 eV": 0.46}, "shares_at_the_fermi_level_percent": {"Ga 4p": 30, "Pd 4d": 20, "Sr 4d": 19, "Ga 4s": 3, "the rest": 28}, "states_at_the_fermi_level_per_eV_per_atom_of_its_element": {"Sr 4d": 0.37, "Pd 4d": 0.19, "Zn 3d": 0.007, "Ga 4s": 0.065, "Ga 4p": 0.59}}, "ground_state": {"method": "r²SCAN", "program": "our DFT code", "energy_above_hull_meV_per_atom": 66, "magnetic_order": "none"}, "notes_on_the_results": {"notes": ["Within 1.5 eV of the Fermi level the density of states, per eV and atom and averaged over about 0.1 eV, is highest (0.52) at +0.55 eV. Within 1.5 eV of the Fermi level it is lowest (0.32) at −0.65 eV.", "The remaining notes are on the crystal's structure and ground state.", "Another structure of this formula, one from our own calculations in space group P4/nmm, lies 63 meV per atom below the crystal."]}, "run_times": {"this_property": ["Our DFT code, r²SCAN single point with density of states, 2 runs (5 atoms, 9×9×9 k-mesh, 16×16×16 k-mesh for the density of states): 67 s each on 4 vCPUs (AMD EPYC).", "Of these, the runs added for the analysis of the shells (methods run: r²SCAN) used 4.5 vCPU-minutes.", "Of these, the runs added for the analysis of the Fermi level (methods run: r²SCAN) used 4.5 vCPU-minutes.", "A calculation may also rest on runs that weren't added for it."]}}